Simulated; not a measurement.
{"step": "Ni(EtCp)2* → Ni(EtCp)* + (EtCp)*", "abbreviations": {"EtCp": "ethylcyclopentadienyl, C7H9"}, "face": "NiSi(111)", "about": "Part of a network of reactions for the thermal atomic layer deposition of NiSi on itself. The slab was cut from the crystal at rev-vdW-DF2's lattice (a = 5.156, b = 3.364, c = 5.600 Å), and is 8.2 Å thick, with its lowest 57% of atoms held and Ni and Si outermost. In rev-vdW-DF2 it had the lowest surface energy, by only 1 to 3%, of 39 endings of 9 low-index faces that aren't polar, each in its smallest cell, at chemical potentials midway between those of the film's equilibria with its two neighbouring solids. In rev-vdW-DF2's tests of this slab with Cl, CO and an adatom, a finer k-mesh than the energies' moved an energy of adsorption by up to 0.01 eV (0.8%), a wider cell (where the site was the same) by 0.009 eV (0.7%), and more held layers by 0.03 eV (2.3%), where the percentages are of those energies' mean size.", "method": "Plane-wave PAW DFT in our DFT code. rev-vdW-DF2 made the structures and vibrations, from starts that learned potentials proposed, and r²SCAN+rVV10, optB88-vdW and RPBE are single points on those structures. optB88-vdW is close kin to rev-vdW-DF2, so their agreement shows little, and RPBE has no dispersion, so it binds large fragments too weakly. A star marks what is adsorbed. Each fragment is alone in its cell on a clean face, where a film that grows is crowded and rough. Energies are electronic, with no zero-point energy unless they say so. The slab is Ni56Si64, with its lowest 68 atoms held, in a cell of 1.54 nm² by 27.5 Å, with a dipole correction. Its k-mesh is 2×2 shifted for structures and 3×3 shifted for energies, which are extrapolated from a Gaussian smearing of 0.2 eV. Each energy had a search for lower electronic states. rev-vdW-DF2's also tested for a magnet, and the other methods have spin only where it found one. Wavenumbers are with the slab held still, so by the reduced mass the stretch of a bond to one of its atoms is too low, by up to about half where that atom is much the lighter. Reactants and products are each at their lowest found, and apart, from runs that aren't among those timed here. For a metal complex that any cycle doses, a whole silane, H2, O2, O3 and N2O, that is only among the forms in which it lands from the gas. Free molecules and solids were relaxed in rev-vdW-DF2 too, in cells and meshes of their own, and each method has one cutoff for them and the slab. Atoms count as bonded within 1.22 times the sum of their covalent radii plus 0.1 Å, and hollows of different stacking aren't told apart.", "search": "The learned potential PET-MAD began 32 scans, and refined the lowest, which it also tried at 24 other places. Another learned potential climbed from 32 copies of the lowest tops. DFT tried 2 of the lowest paths, and a lower one may exist. Moves between sites and conformers are taken to be faster than the step. One calculator jumped between all these structures, which is the likely cause of any warning on its trajectory's energy.", "known_errors": ["Against 15 barriers of small molecules on Ru, Rh, Ir and NiAl, derived from measurements (three are those of functionals that match molecular beams, one of them RPBE), the mean absolute error was 0.41 eV (46% of the mean size) in rev-vdW-DF2, 0.50 (55%) in r²SCAN+rVV10, 0.35 (39%) in optB88-vdW and 0.16 (18%) in RPBE. On average rev-vdW-DF2 put the 7 from the gas 0.56 eV (77%) too low, the 5 splittings on the surface 0.29 eV (31%) too low and the 3 recombinations 0.28 eV (22%) too high. In rev-vdW-DF2, 29 differences between them of over 0.2 eV (0.87 on average) were 58% off, and 86% had the right sign. So rev-vdW-DF2 missed our pass mark (0.2 eV and 25%, with differences under 50% off and 85% right in sign). RPBE met it. Trends between faces are barely tested. No measured case had a halogen, a precursor or a large ligand, or was on Mo or a silicide.", "In all 26 whole reactions that were checked against tabulated enthalpies (of metal halides, carbonyls and RuO₄), all four methods put the way from the gaseous precursor to the film too far uphill, by a mean 1.6 to 1.9 eV a molecule (47% to 57% of the mean size). Their spread doesn't show this error, and how it's shared among the steps is unknown.", "A random 162 steps were searched again on PET-MAD alone, about three times as hard and from another seed. In rev-vdW-DF2 its top was over 0.1 eV lower (about 14% of a typical barrier) in 24, and that much higher in 11. Only 10 of the lower ones were converged saddles that lead to the products, and those were at most 0.5 eV lower.", "As a test of the program alone, VASP made r²SCAN+rVV10 single points on the same structures for 1099 steps of smaller fragments without spin. Its barriers differed from our DFT code's by a mean 0.004 eV (0.6% of their mean size), and by at most 0.03."], "outcome": "On the lowest proposed path DFT couldn't converge this step's saddle, so the barrier is only an estimate, which may be too high or too low. The top is no stationary point: DFT relaxed it with its reacting coordinates held where PET-MAD's path was highest, and with springs on any other bond within the adsorbate that was about to part. Its distances from the slab were held too, as a first relaxation slid away from that point or was otherwise unsound. ", "reaction_energy_eV": {"rev-vdW-DF2": -2.84, "r²SCAN+rVV10": -3.13, "optB88-vdW": -2.74, "RPBE": -2.06, "range": "1.07 eV, 40% of their mean size (0.39 eV without RPBE)", "signs": "agree"}, "in_rev-vdW-DF2": {"apart": {"Ni(EtCp)2*": "C to 1 Si (×2)", "Ni(EtCp)*": "Ni to 1 Ni and 3 Si", "(EtCp)*": "C to 1 Si (×3)"}, "at_the_top": {"bonds_to_the_slab_Å": {"C28–Si(s)": [1.92], "C30–Si(s)": [1.94], "C32–Si(s)": [1.98]}, "own_bonds_Å": {"C2–C6": 1.53, "Ni1–C9": 2.17, "C6–C9": 1.5, "Ni1–C10": 2.13, "C9–C10": 1.44, "Ni1–C12": 2.08, "C10–C12": 1.43, "Ni1–C14": 2.06, "C12–C14": 1.43, "Ni1–C16": 2.11, "C9–C16": 1.43, "C14–C16": 1.43, "C18–C22": 1.52, "C22–C25": 1.49, "Ni1–C26": 2.15, "C25–C26": 1.37, "Ni1–C28": 2.15, "C26–C28": 1.52, "Ni1–H29": 1.73, "C28–H29": 1.15, "C28–C30": 1.55, "C25–C32": 1.5, "C30–C32": 1.55}, "bader_charge_e": -1.53, "bader_charges_e": {"Ni1": 0.56, "C2": 0.02, "C6": 0.06, "C9": -0.08, "C10": -0.13, "C12": -0.12, "C14": -0.12, "C16": -0.11, "C18": 0.03, "C22": 0.05, "C25": -0.02, "C26": -0.18, "C28": -0.66, "C30": -0.57, "C32": -0.55}, "work_function_eV": {"clean": 4.92, "with_it": 4.02}, "moment_of_the_cell_μB": 1.07, "largest_move_of_a_slab_atom_Å": 0.38, "wavenumbers_cm-1": "37i 39 57 70 73 76 88 103 105 132 157 173 207 213 232 249 261 273 298 338 363 384 415 447 487 570 576 599 624 629 662 696 730 751 763 768 779 811 814 819 851 860 887 888 929 962 966 990 1000 1004 1027 1035 1038 1040 1052 1054 1069 1110 1166 1192 1195 1209 1234 1238 1246 1286 1319 1337 1338 1358 1361 1379 1386 1400 1420 1432 1439 1442 1448 1451 1496 2461 2870 2882 2898 2917 2919 2922 2931 2951 2964 2984 2989 3002 3012 3110 3123 3134 3145"}}, "notes": ["Ni(EtCp)2* is taken as it lands from the gas, with no full bond from its Ni to the slab. A form with one may be much lower, and may be the one in which it lands on another face.", "Whatever has over nine atoms other than H is in a wider cell than the rest. Each energy is taken against its own cell's clean slab."], "run_times": ["a search for a fragment's poses with the learned potential PET-MAD (153 atoms): 2,976 s on 16 vCPUs (AMD EPYC).", "a search for a step's saddles with the learned potential PET-MAD (153 atoms): 5,353 s on 16 vCPUs (AMD EPYC).", "rev-vdW-DF2 search for a saddle and its ends in our DFT code, with the learned potential PET-MAD choosing the steps, 2 runs (153 atoms): 12,185 to 37,670 s each on 16 vCPUs (AMD EPYC, Intel Xeon).", "rev-vdW-DF2 relaxation of a slab in our DFT code (120 atoms): 55 s on 16 vCPUs (AMD EPYC).", "rev-vdW-DF2 single point on a slab in our DFT code, with a search for lower electronic states, 2 runs (120 atoms): 36 to 471 s each on 16 vCPUs (AMD EPYC).", "r²SCAN+rVV10 single point on a slab in our DFT code, with a search for lower electronic states (120 atoms): 214 s on 16 vCPUs (AMD EPYC).", "optB88-vdW single point on a slab in our DFT code, with a search for lower electronic states (120 atoms): 69 s on 16 vCPUs (AMD EPYC).", "RPBE single point on a slab in our DFT code, with a search for lower electronic states (120 atoms): 54 s on 16 vCPUs (AMD EPYC).", "searches for saddles and their ends with a learned potential, and not DFT (153 atoms): 42 s on one shared H100.", "rev-vdW-DF2 relaxation of a held top in our DFT code, with the learned potential PET-MAD choosing the steps, 2 runs (153 atoms): 207 to 561 s each on 16 vCPUs (AMD EPYC).", "rev-vdW-DF2 single point on a slab in our DFT code, with a search for lower electronic states (153 atoms): 752 s on 32 vCPUs (Intel Xeon).", "r²SCAN+rVV10 single point on a slab in our DFT code, with a search for lower electronic states (153 atoms): 454 s on 32 vCPUs (AMD EPYC).", "optB88-vdW single point on a slab in our DFT code, with a search for lower electronic states (153 atoms): 562 s on 32 vCPUs (Intel Xeon).", "RPBE single point on a slab in our DFT code, with a search for lower electronic states (153 atoms): 272 s on 32 vCPUs (AMD EPYC).", "rev-vdW-DF2 force constants of an adsorbate by finite differences in our DFT code, 6 runs (153 atoms): 1,430 to 7,891 s each on 16 vCPUs (AMD EPYC, Intel Xeon)."]}